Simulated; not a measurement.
{"material": "amorphous SiO₂/largely crystalline HfO₂ with an oxide layer of 75% Sr and 25% Mo", "family": "dipole layers between amorphous silica and largely crystalline hafnia", "design": {"dopant": "Sr", "codopant": "Mo", "share": 25}, "added_cations_1e14_per_cm2": {"Mo": 1.81, "Sr": 5.44}, "method": "Learned potentials made this structure. NEP89 quenched the two films, and PET-MAD relaxed them, and then, with every mass set to 25 u, melted the middle of the stack at 5000 K, held it at 3200 K for 4.5 ps, cooled it to 1400 K in 9 ps and then to 100 K, and relaxed it. r²SCAN at 500 eV (PAW, Γ point, dipole correction) then relaxed it for up to 12 steps, towards 0.12 eV/Å. Atoms tagged 0 stayed where the potentials put them, and those tagged 2 moved as one body. The undoped stacks' and crystalline oxides' values were calculated beforehand in the DFT code, with the same PAW files. A threshold shift is the vacuum step of a blank, which is the same stack with a layer of HfO₂, less this stack's.", "check_against_measurements": "This method missed its check: for six elements, differences between mean shifts were 0.32 V off, where 0.25 was allowed and predicting no change gives 0.44. That supports a large change's direction, and not its size. The other quantities are unchecked. No measured shift was compared for Mo. Measured with Sr alone, in other stacks: the most negative of five caps of unknown dose (Kirsch et al., Applied Physics Letters, 2008), whose shifts were 0.25 to 0.6 V in size (Sivasubramani et al., VLSI Symposium 2007).", "limits": "There is no silicon channel, gate metal or fixed charge, and the layer was put at the interface by hand. The potentials have no explicit long-range electrostatics. PET-MAD's energies favour large dipoles more than r²SCAN's do, so it probably exaggerates differences between layers. The slab's free faces can set its gap. The melt's height is fixed by an assumed volume for each oxide, which the added thickness mostly repeats.", "note": "This is one small glass. Its step scatters from glass to glass by 0.6 to 1.2 V, depending on the layer, so only the mean of many is a prediction. A state's shares are as the DFT code divides it among the atoms, and another division would give other shares.", "zero_of_the_shifts": "The blank only adds HfO₂ to HfO₂, which should shift nothing, yet its vacuum step lies 0.26 ± 0.05 V from that of the stack with no layer, for an unknown cause. So the zero of these shifts is unsure by about that much, and those from the blank were mostly more negative than the measured ones.", "threshold_shift_of_all_cells_V": {"mean": -0.851, "standard_error": 0.081, "cells": 127, "mean_from_the_stack_with_no_layer": -0.588}, "r2SCAN": {"vacuum_step_hafnia_less_silica_eV": 1.178, "slab_gap_eV": 2.442, "highest_filled_state_shares": {"Si": 0.0, "O": 0.96, "Hf": 0.04, "Sr": 0.0, "Mo": 0.0}, "lowest_empty_state_shares": {"Si": 0.01, "O": 0.39, "Hf": 0.03, "Sr": 0.01, "Mo": 0.56}, "threshold_shift_V": -3.483, "largest_force_left_eV_per_angstrom": 0.078, "dopants": {"Mo": {"effective_coordination_number": 3.88, "oxygen_bond_angstrom": 1.81, "share_of_its_oxygens_on_Si": 0.12, "share_of_its_oxygens_on_Hf": 0.62}, "Sr": {"effective_coordination_number": 5.26, "oxygen_bond_angstrom": 2.512, "share_of_its_oxygens_on_Si": 0.59, "share_of_its_oxygens_on_Hf": 0.44}}, "Si_O_Si_bridges": 40, "oxygens_on_one_Si": 15, "O_O_bonds": 0}, "structure_from_the_learned_potentials": {"cell_angstrom": [10.5, 10.5, 30.0], "elements": "Si O Si Si Si O O Si O O Si O O O O O Si O Si O O O O Si O Si Si O O O O Si O O O Si Si Si O O O Si Si Si Si O Si O O O O O O Si O O Si O O O O O O O O O Si O O Si O O Hf Hf O O O O Hf O Hf O O O O O O O Hf O O O O Hf Hf O O O Hf Hf O O Hf Hf O O O Hf O O O O O O O Hf Hf O Hf O O O O O O O O Hf O Hf O Hf Hf O O Hf O Hf O Hf O Hf Hf O O Sr O Sr Mo O Sr Sr O O O O Sr Mo Sr O O O O O", "tags": "00010100000110000111010101100011010000111011011010101100001101001110101121222121112211121121222212212221221122112221221111221112121121122122111111111111111111111111", "positions_angstrom": [[4.517, 4.554, 6.478], [3.075, 4.313, 7.172], [4.161, 9.939, 6.495], [0.474, 9.025, 12.04], [8.043, 7.101, 6.561], [4.321, 0.716, 10.521], [4.951, 3.144, 5.822], [3.866, 0.668, 8.976], [1.1, 3.578, 8.838], [8.564, 9.489, 8.927], [5.426, 1.963, 6.839], [7.834, 10.398, 11.278], [8.912, 2.713, 15.598], [9.339, 2.092, 8.566], [1.422, 2.11, 6.731], [8.844, 5.83, 5.964], [1.598, 0.598, 7.312], [0.041, 5.594, 12.508], [4.584, 0.146, 12.126], [0.198, 9.556, 13.553], [9.036, 8.365, 6.623], [8.136, 5.553, 11.321], [6.899, 2.22, 7.404], [1.977, 7.386, 20.26], [2.257, 0.732, 8.79], [6.889, 6.537, 11.106], [8.393, 9.112, 10.509], [7.51, 6.721, 8.059], [4.508, 1.939, 8.193], [8.569, 0.456, 6.67], [1.514, 7.734, 12.324], [1.253, 6.412, 13.214], [5.689, 4.797, 7.585], [8.806, 3.846, 13.229], [2.621, 10.382, 6.276], [6.006, 6.187, 8.357], [9.541, 4.578, 6.68], [8.461, 1.982, 7.185], [4.425, 7.836, 14.36], [5.898, 5.838, 9.942], [9.585, 8.41, 11.34], [9.264, 9.726, 7.46], [9.334, 4.674, 11.972], [3.191, 4.004, 13.227], [1.624, 3.633, 7.285], [6.95, 9.207, 16.712], [7.404, 1.248, 12.076], [5.227, 0.574, 6.024], [7.224, 7.974, 10.515], [0.638, 4.596, 6.421], [1.086, 6.822, 14.768], [5.017, 7.252, 7.637], [5.854, 1.03, 12.637], [5.549, 8.032, 13.21], [9.304, 4.631, 8.314], [4.519, 5.859, 5.487], [5.155, 7.275, 6.01], [0.322, 10.137, 7.504], [1.577, 0.556, 18.466], [1.052, 10.064, 11.016], [6.736, 7.377, 5.626], [0.399, 2.292, 13.922], [4.384, 8.617, 5.589], [4.37, 9.854, 8.135], [2.588, 5.468, 13.134], [9.945, 3.672, 10.792], [9.318, 2.511, 14.041], [8.979, 3.137, 6.163], [5.98, 6.655, 12.434], [10.008, 3.449, 9.199], [3.293, 0.314, 13.009], [5.692, 8.017, 18.742], [3.642, 2.961, 22.992], [8.881, 4.314, 16.786], [8.885, 1.55, 22.507], [3.644, 1.588, 24.467], [1.895, 4.079, 22.69], [3.514, 0.192, 20.181], [0.143, 2.964, 22.988], [4.657, 5.293, 19.207], [7.169, 9.446, 18.969], [0.449, 4.314, 17.141], [5.391, 1.55, 22.506], [3.64, 6.848, 24.438], [2.084, 3.384, 19.021], [0.124, 0.239, 20.567], [7.137, 0.285, 20.473], [1.897, 9.335, 22.678], [6.881, 3.92, 19.211], [0.215, 8.507, 16.945], [7.143, 4.409, 24.511], [8.892, 3.265, 18.88], [3.639, 4.406, 24.513], [0.146, 8.218, 22.959], [5.391, 5.557, 24.076], [8.891, 4.076, 22.696], [3.484, 3.382, 11.816], [3.648, 9.644, 24.497], [8.895, 0.294, 24.084], [0.125, 9.496, 18.937], [5.39, 4.076, 22.701], [0.145, 4.409, 24.505], [7.145, 8.215, 22.963], [0.432, 6.527, 16.695], [0.142, 6.848, 24.43], [5.388, 6.804, 22.484], [3.372, 0.564, 16.524], [0.222, 4.365, 19.411], [5.4, 9.333, 22.682], [1.895, 6.808, 22.48], [0.416, 7.946, 20.678], [5.409, 0.129, 18.5], [7.14, 1.59, 24.468], [0.147, 9.646, 24.497], [0.144, 1.59, 24.458], [8.922, 1.456, 20.289], [3.647, 8.216, 22.96], [7.14, 6.849, 24.439], [3.444, 9.983, 18.193], [8.901, 8.353, 19.034], [5.426, 2.635, 18.919], [7.129, 5.668, 20.144], [8.887, 6.805, 22.481], [7.149, 9.645, 24.502], [3.645, 2.586, 20.949], [3.539, 7.66, 20.816], [8.919, 0.31, 18.579], [1.894, 5.557, 24.069], [6.966, 4.076, 17.233], [7.14, 2.962, 22.994], [0.173, 2.73, 20.754], [8.905, 6.765, 20.317], [8.892, 5.556, 24.071], [2.056, 8.479, 18.966], [7.121, 8.092, 20.848], [5.398, 0.294, 24.086], [1.898, 1.552, 22.505], [5.258, 1.308, 20.364], [8.895, 9.334, 22.679], [1.898, 0.294, 24.083], [10.116, 5.343, 20.918], [1.937, 1.546, 20.34], [5.469, 6.93, 20.315], [3.794, 3.706, 17.08], [7.2, 2.753, 20.864], [5.443, 1.965, 16.575], [7.362, 2.516, 11.133], [8.994, 8.937, 15.104], [3.18, 4.775, 18.285], [5.092, 9.091, 12.076], [5.391, 3.294, 10.359], [1.682, 2.329, 16.175], [6.028, 6.505, 16.363], [9.599, 5.896, 18.468], [8.38, 1.307, 13.405], [2.543, 6.032, 17.214], [1.523, 1.579, 11.877], [5.641, 8.099, 16.035], [2.418, 9.246, 14.739], [3.371, 3.254, 14.56], [1.88, 5.852, 19.672], [4.045, 8.523, 16.757], [9.212, 6.024, 15.832], [6.724, 8.482, 14.257]]}, "structure_after_r2SCAN": {"cell_angstrom": [10.5, 10.5, 30.0], "elements": "Si O Si Si Si O O Si O O Si O O O O O Si O Si O O O O Si O Si Si O O O O Si O O O Si Si Si O O O Si Si Si Si O Si O O O O O O Si O O Si O O O O O O O O O Si O O Si O O Hf Hf O O O O Hf O Hf O O O O O O O Hf O O O O Hf Hf O O O Hf Hf O O Hf Hf O O O Hf O O O O O O O Hf Hf O Hf O O O O O O O O Hf O Hf O Hf Hf O O Hf O Hf O Hf O Hf Hf O O Sr O Sr Mo O Sr Sr O O O O Sr Mo Sr O O O O O", "tags": "00010100000110000111010101100011010000111011011010101100001101001110101121222121112211121121222212212221221122112221221111221112121121122122111111111111111111111111", "positions_angstrom": [[4.517, 4.554, 6.478], [3.075, 4.313, 7.172], [4.161, 9.939, 6.495], [0.332, 9.128, 11.838], [8.043, 7.101, 6.561], [4.339, 0.766, 10.491], [4.951, 3.144, 5.822], [3.866, 0.668, 8.976], [1.1, 3.578, 8.838], [8.564, 9.489, 8.927], [5.426, 1.963, 6.839], [7.758, 10.425, 11.272], [8.966, 2.92, 15.469], [9.339, 2.092, 8.566], [1.422, 2.11, 6.731], [8.844, 5.83, 5.964], [1.598, 0.598, 7.312], [-0.052, 5.707, 12.337], [4.512, 0.164, 12.079], [0.091, 9.804, 13.285], [9.036, 8.365, 6.623], [8.031, 5.636, 11.205], [6.899, 2.22, 7.404], [1.523, 7.85, 19.908], [2.257, 0.732, 8.79], [6.763, 6.61, 11.092], [8.278, 9.13, 10.485], [7.51, 6.721, 8.059], [4.508, 1.939, 8.193], [8.569, 0.456, 6.67], [1.409, 7.872, 12.074], [1.141, 6.579, 13.008], [5.689, 4.797, 7.585], [8.63, 3.984, 13.117], [2.621, 10.382, 6.276], [6.006, 6.187, 8.357], [9.541, 4.578, 6.68], [8.461, 1.982, 7.185], [4.19, 7.948, 14.267], [5.806, 5.87, 9.924], [9.436, 8.388, 11.306], [9.264, 9.726, 7.46], [9.235, 4.784, 11.876], [3.049, 4.138, 12.972], [1.624, 3.633, 7.285], [6.639, 9.69, 16.426], [7.297, 1.286, 12.03], [5.227, 0.574, 6.024], [7.068, 8.039, 10.453], [0.638, 4.596, 6.421], [0.904, 7.072, 14.506], [5.017, 7.252, 7.637], [5.778, 1.03, 12.636], [5.361, 8.086, 13.177], [9.304, 4.631, 8.314], [4.519, 5.859, 5.487], [5.155, 7.275, 6.01], [0.322, 10.137, 7.504], [1.125, 1.034, 18.072], [0.774, 10.139, 10.718], [6.736, 7.377, 5.626], [0.283, 2.479, 13.648], [4.384, 8.617, 5.589], [4.37, 9.854, 8.135], [2.461, 5.608, 12.967], [9.86, 3.703, 10.769], [9.224, 2.676, 13.901], [8.979, 3.137, 6.163], [5.85, 6.701, 12.41], [10.008, 3.449, 9.199], [3.177, 0.378, 12.868], [5.407, 8.365, 18.197], [3.181, 3.512, 22.539], [8.559, 4.683, 16.41], [8.424, 2.102, 22.053], [3.183, 2.14, 24.013], [1.434, 4.63, 22.236], [3.05, 0.703, 19.815], [-0.318, 3.516, 22.534], [4.231, 5.732, 18.79], [6.78, 9.958, 18.595], [0.148, 4.824, 16.828], [4.93, 2.102, 22.053], [3.179, 7.4, 23.984], [1.63, 3.839, 18.648], [-0.341, 0.743, 20.164], [6.723, 0.819, 20.093], [1.436, 9.887, 22.225], [6.406, 4.386, 18.697], [-0.168, 8.947, 16.532], [6.682, 4.961, 24.057], [8.473, 3.734, 18.471], [3.178, 4.958, 24.059], [-0.315, 8.77, 22.505], [4.93, 6.108, 23.622], [8.43, 4.627, 22.242], [3.267, 3.525, 11.539], [3.187, 10.196, 24.043], [8.434, 0.846, 23.63], [-0.303, 9.973, 18.582], [4.929, 4.628, 22.247], [-0.316, 4.96, 24.052], [6.684, 8.767, 22.509], [0.028, 6.95, 16.352], [-0.319, 7.4, 23.977], [4.927, 7.355, 22.031], [2.953, 0.932, 16.182], [-0.217, 4.844, 19.048], [4.939, 9.885, 22.228], [1.434, 7.36, 22.026], [-0.033, 8.455, 20.271], [4.959, 0.499, 18.211], [6.679, 2.142, 24.014], [-0.314, 10.198, 24.043], [-0.316, 2.141, 24.004], [8.469, 1.973, 19.868], [3.186, 8.768, 22.506], [6.679, 7.4, 23.985], [3.0, 10.412, 17.872], [8.498, 8.811, 18.632], [4.99, 3.068, 18.42], [6.671, 6.129, 19.69], [8.426, 7.357, 22.027], [6.688, 10.197, 24.048], [3.22, 3.117, 20.495], [3.119, 8.152, 20.356], [8.47, 0.778, 18.177], [1.433, 6.108, 23.615], [6.637, 4.332, 16.694], [6.679, 3.514, 22.54], [-0.285, 3.238, 20.352], [8.424, 7.225, 19.88], [8.431, 6.108, 23.618], [1.598, 8.943, 18.591], [6.629, 8.606, 20.383], [4.937, 0.846, 23.632], [1.437, 2.104, 22.051], [4.822, 1.814, 19.944], [8.434, 9.885, 22.226], [1.437, 0.846, 23.629], [9.691, 5.88, 20.512], [1.505, 2.066, 19.932], [5.036, 7.389, 19.868], [3.272, 4.167, 16.686], [6.714, 3.302, 20.384], [4.937, 2.395, 16.076], [7.247, 2.521, 11.052], [8.658, 9.57, 14.817], [2.709, 5.263, 17.893], [4.958, 9.108, 11.968], [5.292, 3.359, 10.302], [1.267, 2.668, 16.036], [5.789, 6.793, 16.233], [9.09, 6.304, 18.028], [8.266, 1.425, 13.364], [2.181, 6.589, 16.87], [1.417, 1.571, 11.762], [5.362, 8.401, 16.005], [2.165, 9.427, 14.611], [3.352, 3.33, 14.245], [1.432, 6.325, 19.285], [3.693, 8.935, 16.513], [8.914, 6.337, 15.376], [6.509, 8.636, 14.164]]}, "run_times": ["melt and quench of 2 cells with the learned potential PET-MAD, 64 runs (164 atoms): 2,013 to 4,847 s each on 4 vCPUs (AMD EPYC, Intel Xeon).", "r²SCAN relaxation, 128 runs (164 atoms): 104 to 1,006 s each on 16 vCPUs (AMD EPYC, Intel Xeon).", "HSE06 single point, 4 runs (164 atoms): 482 to 941 s each on 16 vCPUs (AMD EPYC, Intel Xeon)."]}